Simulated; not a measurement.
{"material": "amorphous SiO₂/largely crystalline HfO₂ with an oxide layer of 75% Sc and 25% Mo", "family": "dipole layers between amorphous silica and largely crystalline hafnia", "design": {"dopant": "Sc", "codopant": "Mo", "share": 25}, "added_cations_1e14_per_cm2": {"Mo": 1.81, "Sc": 5.44}, "method": "Learned potentials made this structure. NEP89 quenched the two films, and PET-MAD relaxed them, and then, with every mass set to 25 u, melted the middle of the stack at 5000 K, held it at 3200 K for 4.5 ps, cooled it to 1400 K in 9 ps and then to 100 K, and relaxed it. r²SCAN at 500 eV (PAW, Γ point, dipole correction) then relaxed it for up to 12 steps, towards 0.12 eV/Å. Atoms tagged 0 stayed where the potentials put them, and those tagged 2 moved as one body. The undoped stacks' and crystalline oxides' values were calculated beforehand in the DFT code, with the same PAW files. A threshold shift is the vacuum step of a blank, which is the same stack with a layer of HfO₂, less this stack's.", "check_against_measurements": "This method missed its check: for six elements, differences between mean shifts were 0.32 V off, where 0.25 was allowed and predicting no change gives 0.44. That supports a large change's direction, and not its size. The other quantities are unchecked. No measured shift was compared for Mo. Measured with Sc alone, in other stacks: −0.05 V for a whole film of its oxide, with fixed charge taken out (Adachi et al., ECS Transactions 11(4), 157, 2007).", "limits": "There is no silicon channel, gate metal or fixed charge, and the layer was put at the interface by hand. The potentials have no explicit long-range electrostatics. PET-MAD's energies favour large dipoles more than r²SCAN's do, so it probably exaggerates differences between layers. The slab's free faces can set its gap. The melt's height is fixed by an assumed volume for each oxide, which the added thickness mostly repeats.", "note": "This is one small glass. Its step scatters from glass to glass by 0.6 to 1.2 V, depending on the layer, so only the mean of many is a prediction. A state's shares are as the DFT code divides it among the atoms, and another division would give other shares.", "zero_of_the_shifts": "The blank only adds HfO₂ to HfO₂, which should shift nothing, yet its vacuum step lies 0.26 ± 0.05 V from that of the stack with no layer, for an unknown cause. So the zero of these shifts is unsure by about that much, and those from the blank were mostly more negative than the measured ones. This layer's mean shift is negative from the blank and positive from the stack with no layer, so the calculation doesn't show which way it moves a threshold.", "threshold_shift_of_all_cells_V": {"mean": -0.052, "standard_error": 0.078, "cells": 125, "mean_from_the_stack_with_no_layer": 0.204}, "r2SCAN": {"vacuum_step_hafnia_less_silica_eV": -2.751, "slab_gap_eV": 2.669, "highest_filled_state_shares": {"O": 0.95, "Si": 0.01, "Hf": 0.02, "Sc": 0.02, "Mo": 0.0}, "lowest_empty_state_shares": {"O": 0.37, "Si": 0.0, "Hf": 0.04, "Sc": 0.01, "Mo": 0.57}, "threshold_shift_V": 1.337, "largest_force_left_eV_per_angstrom": 0.717, "dopants": {"Mo": {"effective_coordination_number": 4.09, "oxygen_bond_angstrom": 1.794, "share_of_its_oxygens_on_Si": 0.11, "share_of_its_oxygens_on_Hf": 0.44}, "Sc": {"effective_coordination_number": 4.75, "oxygen_bond_angstrom": 2.072, "share_of_its_oxygens_on_Si": 0.5, "share_of_its_oxygens_on_Hf": 0.32}}, "Si_O_Si_bridges": 42, "oxygens_on_one_Si": 12, "O_O_bonds": 0}, "structure_from_the_learned_potentials": {"cell_angstrom": [10.5, 10.5, 29.0], "elements": "O O O O O Si Si O Si Si Si O Si Si O O O Si O Si Si O O Si Si Si O O O O O Si O O O O O O O O Si O O O Si O O O O O O O O Si O O O Si Si O Si Si Si O Si O Si O O O O O Hf O O O Hf O Hf O O O O O O O Hf O O O Hf Hf O O O O Hf O O O O O O Hf Hf O Hf O Hf O O Hf O O Hf Hf O O Hf O Hf O Hf O Hf O Hf O O Hf O Hf O O Hf O O O O O O O Hf Hf O O Sc O O Sc O O Sc Sc Mo O O Sc Mo O O O O Sc O O O", "tags": "10101100000011110010110100110001001100111010000101011100101101001011011021122222121211221221222121211111111222211122211221121112221212122121121111111111111111111111111", "positions_angstrom": [[7.294, 5.704, 12.469], [6.463, 9.793, 5.128], [6.294, 3.45, 11.38], [7.145, 3.904, 5.509], [6.84, 0.845, 11.63], [9.406, 0.879, 8.918], [5.062, 9.721, 5.966], [4.737, 3.018, 6.052], [2.286, 0.317, 6.045], [1.471, 7.931, 7.314], [6.609, 5.971, 8.401], [3.157, 4.156, 7.782], [3.172, 5.574, 11.524], [6.302, 5.061, 11.346], [1.321, 8.249, 8.911], [4.801, 5.527, 11.852], [5.326, 6.929, 8.026], [5.747, 4.28, 6.243], [2.686, 7.035, 11.896], [3.699, 2.698, 7.242], [1.262, 9.618, 9.811], [4.411, 0.887, 10.771], [3.79, 0.089, 5.409], [5.795, 2.765, 15.206], [8.681, 3.822, 6.076], [6.807, 9.943, 8.395], [10.257, 10.242, 9.696], [2.034, 8.545, 13.856], [4.597, 8.189, 5.856], [6.177, 4.528, 7.794], [0.676, 4.201, 8.42], [3.448, 1.407, 9.604], [8.748, 3.639, 7.696], [8.982, 10.395, 5.189], [2.487, 4.397, 12.384], [6.694, 5.811, 9.981], [1.889, 9.407, 6.757], [8.011, 6.479, 7.68], [9.718, 2.289, 9.645], [7.793, 0.674, 8.859], [2.177, 4.097, 9.068], [4.516, 2.015, 8.46], [6.366, 4.279, 14.994], [9.978, 0.842, 7.405], [9.97, 1.032, 5.789], [5.452, 10.163, 7.505], [8.366, 7.775, 5.366], [2.449, 2.688, 9.871], [2.732, 6.909, 7.062], [1.503, 9.274, 11.369], [0.962, 0.732, 5.181], [2.377, 5.247, 14.83], [2.421, 0.162, 9.304], [1.61, 4.317, 13.746], [9.45, 2.54, 5.43], [2.49, 1.681, 6.919], [6.407, 7.925, 18.506], [7.912, 9.303, 5.707], [5.635, 10.362, 11.154], [6.19, 9.483, 9.85], [9.066, 6.73, 6.42], [6.871, 2.268, 12.38], [4.341, 6.862, 6.717], [4.889, 5.607, 5.812], [1.476, 8.01, 12.413], [9.337, 5.275, 5.739], [9.701, 3.798, 9.036], [5.108, 9.474, 12.374], [0.046, 7.358, 6.751], [2.713, 5.304, 9.999], [9.374, 4.825, 10.234], [7.828, 9.237, 7.34], [9.603, 9.394, 22.332], [1.62, 5.672, 19.849], [7.285, 5.011, 17.621], [0.216, 0.644, 22.053], [6.934, 7.644, 23.423], [5.783, 2.394, 23.862], [4.344, 2.392, 22.343], [2.975, 9.386, 23.805], [9.257, 0.788, 18.144], [0.531, 5.895, 23.868], [1.892, 3.666, 17.981], [5.784, 5.898, 23.862], [9.275, 7.636, 18.11], [6.846, 5.784, 19.907], [6.935, 4.145, 23.428], [2.974, 5.889, 23.816], [1.902, 6.268, 17.169], [0.216, 4.142, 22.056], [9.6, 2.394, 22.335], [2.719, 7.421, 19.809], [2.938, 0.643, 21.857], [5.463, 4.142, 22.047], [2.975, 2.385, 23.821], [1.028, 8.09, 19.084], [9.602, 5.894, 22.331], [4.181, 2.328, 20.193], [0.531, 2.392, 23.872], [9.798, 4.142, 18.414], [6.932, 2.667, 19.292], [3.815, 9.381, 20.066], [0.726, 9.518, 16.402], [5.367, 2.163, 18.005], [0.289, 6.085, 18.268], [1.392, 2.82, 14.302], [10.301, 9.462, 18.227], [5.465, 7.64, 22.037], [4.346, 5.89, 22.342], [2.941, 7.63, 21.857], [8.222, 2.398, 23.8], [8.03, 7.509, 19.696], [9.338, 2.395, 20.216], [4.156, 5.873, 20.164], [1.683, 7.64, 23.442], [1.682, 4.139, 23.448], [8.191, 4.144, 21.843], [0.896, 1.694, 16.652], [5.388, 6.015, 18.398], [8.191, 0.648, 21.843], [6.932, 0.645, 23.426], [9.388, 5.986, 20.167], [2.86, 0.763, 19.804], [8.222, 9.395, 23.793], [2.909, 4.045, 19.728], [1.615, 2.46, 20.118], [7.981, 0.85, 19.662], [2.939, 4.132, 21.864], [0.532, 9.392, 23.87], [4.348, 9.391, 22.334], [4.331, 2.832, 15.956], [1.684, 0.64, 23.444], [1.119, 0.282, 19.002], [0.219, 7.645, 22.048], [8.19, 4.228, 19.672], [5.783, 9.394, 23.856], [8.223, 5.898, 23.795], [8.94, 9.431, 20.047], [8.193, 7.642, 21.841], [6.328, 0.238, 18.69], [4.354, 9.082, 16.147], [5.461, 0.644, 22.041], [0.323, 2.348, 18.558], [4.918, 9.357, 18.009], [0.056, 7.24, 12.303], [5.904, 2.092, 13.728], [3.978, 9.26, 13.948], [7.634, 6.453, 15.06], [3.916, 7.56, 18.212], [3.288, 7.211, 15.927], [10.37, 0.654, 14.197], [4.502, 7.346, 14.248], [5.887, 6.03, 14.086], [9.415, 5.685, 12.012], [1.169, 0.483, 15.376], [3.894, 0.722, 18.046], [9.786, 5.782, 16.398], [9.848, 2.686, 13.976], [8.224, 5.082, 16.042], [4.634, 5.828, 16.463], [6.56, 1.99, 16.422], [4.508, 4.072, 18.341], [2.803, 0.417, 14.774], [3.094, 4.338, 16.488], [8.367, 2.674, 12.754], [8.836, 3.489, 15.519], [0.016, 4.62, 13.327]]}, "structure_after_r2SCAN": {"cell_angstrom": [10.5, 10.5, 29.0], "elements": "O O O O O Si Si O Si Si Si O Si Si O O O Si O Si Si O O Si Si Si O O O O O Si O O O O O O O O Si O O O Si O O O O O O O O Si O O O Si Si O Si Si Si O Si O Si O O O O O Hf O O O Hf O Hf O O O O O O O Hf O O O Hf Hf O O O O Hf O O O O O O Hf Hf O Hf O Hf O O Hf O O Hf Hf O O Hf O Hf O Hf O Hf O Hf O O Hf O Hf O O Hf O O O O O O O Hf Hf O O Sc O O Sc O O Sc Sc Mo O O Sc Mo O O O O Sc O O O", "tags": "10101100000011110010110100110001001100111010000101011100101101001011011021122222121211221221222121211111111222211122211221121112221212122121121111111111111111111111111", "positions_angstrom": [[7.28, 5.655, 12.469], [6.463, 9.793, 5.128], [6.368, 3.414, 11.346], [7.145, 3.904, 5.509], [6.895, 0.796, 11.511], [9.392, 0.878, 8.908], [5.062, 9.721, 5.966], [4.737, 3.018, 6.052], [2.286, 0.317, 6.045], [1.471, 7.931, 7.314], [6.609, 5.971, 8.401], [3.157, 4.156, 7.782], [3.163, 5.58, 11.5], [6.301, 5.025, 11.334], [1.31, 8.249, 8.909], [4.782, 5.451, 11.832], [5.326, 6.929, 8.026], [5.747, 4.28, 6.243], [2.684, 7.044, 11.918], [3.699, 2.698, 7.242], [1.243, 9.63, 9.778], [4.416, 0.836, 10.748], [3.79, 0.089, 5.409], [5.806, 2.6, 15.059], [8.681, 3.822, 6.076], [6.807, 9.943, 8.395], [10.232, 10.232, 9.686], [1.942, 8.646, 13.814], [4.597, 8.189, 5.856], [6.177, 4.528, 7.794], [0.676, 4.201, 8.42], [3.451, 1.402, 9.598], [8.748, 3.639, 7.696], [8.982, 10.395, 5.189], [2.446, 4.408, 12.355], [6.687, 5.806, 9.985], [1.889, 9.407, 6.757], [8.011, 6.479, 7.68], [9.724, 2.284, 9.639], [7.778, 0.687, 8.847], [2.178, 4.099, 9.061], [4.516, 2.015, 8.46], [6.446, 4.09, 14.858], [9.978, 0.842, 7.405], [9.97, 1.032, 5.789], [5.452, 10.163, 7.505], [8.366, 7.775, 5.366], [2.475, 2.703, 9.884], [2.732, 6.909, 7.062], [1.492, 9.275, 11.334], [0.962, 0.732, 5.181], [2.274, 5.571, 14.641], [2.397, 0.182, 9.292], [1.534, 4.511, 13.682], [9.45, 2.54, 5.43], [2.49, 1.681, 6.919], [6.308, 7.685, 18.316], [7.912, 9.303, 5.707], [5.66, 10.324, 11.108], [6.202, 9.426, 9.825], [9.066, 6.73, 6.42], [6.931, 2.192, 12.302], [4.341, 6.862, 6.717], [4.889, 5.607, 5.812], [1.447, 8.022, 12.365], [9.337, 5.275, 5.739], [9.703, 3.786, 9.018], [5.171, 9.446, 12.348], [0.046, 7.358, 6.751], [2.693, 5.331, 9.98], [9.344, 4.823, 10.202], [7.828, 9.237, 7.34], [9.48, 9.139, 22.09], [1.489, 5.382, 19.67], [7.262, 4.76, 17.447], [0.093, 0.389, 21.811], [6.812, 7.388, 23.181], [5.66, 2.138, 23.62], [4.221, 2.137, 22.101], [2.852, 9.13, 23.563], [9.135, 0.502, 17.889], [0.408, 5.639, 23.626], [1.839, 3.23, 17.696], [5.661, 5.642, 23.62], [9.147, 7.391, 17.874], [6.747, 5.528, 19.681], [6.813, 3.889, 23.186], [2.851, 5.633, 23.574], [1.918, 5.862, 17.117], [0.094, 3.887, 21.814], [9.478, 2.139, 22.093], [2.606, 7.129, 19.557], [2.815, 0.387, 21.615], [5.341, 3.887, 21.804], [2.852, 2.129, 23.579], [0.927, 7.808, 18.815], [9.479, 5.639, 22.089], [4.059, 2.089, 19.967], [0.409, 2.136, 23.63], [9.748, 3.874, 18.196], [6.836, 2.423, 19.077], [3.696, 9.122, 19.84], [0.612, 9.116, 16.145], [5.252, 1.96, 17.798], [0.178, 5.835, 18.064], [1.507, 3.182, 14.604], [10.199, 9.192, 17.94], [5.342, 7.385, 21.795], [4.224, 5.635, 22.1], [2.818, 7.375, 21.615], [8.1, 2.142, 23.558], [7.927, 7.264, 19.463], [9.24, 2.13, 19.971], [4.041, 5.622, 19.935], [1.561, 7.384, 23.2], [1.559, 3.884, 23.206], [8.068, 3.889, 21.601], [0.688, 1.254, 16.309], [5.296, 5.754, 18.159], [8.068, 0.393, 21.601], [6.809, 0.389, 23.184], [9.288, 5.737, 19.926], [2.734, 0.521, 19.563], [8.1, 9.139, 23.551], [2.777, 3.787, 19.46], [1.483, 2.192, 19.872], [7.896, 0.596, 19.427], [2.816, 3.876, 21.622], [0.41, 9.136, 23.627], [4.225, 9.135, 22.092], [4.332, 2.718, 15.763], [1.561, 0.385, 23.202], [1.019, 0.007, 18.728], [0.096, 7.389, 21.806], [8.104, 3.969, 19.425], [5.661, 9.139, 23.614], [8.1, 5.642, 23.553], [8.858, 9.176, 19.832], [8.07, 7.386, 21.598], [6.228, 0.003, 18.511], [4.302, 8.935, 16.026], [5.339, 0.389, 21.799], [0.224, 2.043, 18.263], [4.836, 9.131, 17.879], [0.051, 7.218, 12.304], [5.897, 1.951, 13.581], [4.023, 9.2, 13.889], [7.571, 6.316, 15.04], [3.83, 7.306, 17.978], [3.244, 7.023, 15.806], [10.625, 0.545, 13.758], [4.452, 7.286, 14.129], [5.805, 5.927, 14.134], [9.35, 5.703, 11.944], [1.178, 0.051, 15.07], [3.8, 0.505, 17.847], [9.79, 5.565, 16.18], [9.97, 2.561, 13.888], [8.2, 4.859, 15.873], [4.664, 5.638, 16.17], [6.512, 1.76, 16.268], [4.403, 3.859, 18.125], [2.847, 0.353, 14.716], [2.812, 4.058, 16.122], [8.422, 2.538, 12.758], [8.862, 3.261, 15.391], [-0.043, 4.534, 13.196]]}, "run_times": ["melt and quench of 2 cells with the learned potential PET-MAD, 64 runs (167 atoms): 2,486 to 5,265 s each on 4 vCPUs (AMD EPYC, Intel Xeon).", "r²SCAN relaxation, 127 runs (167 atoms): 100 to 968 s each on 16 vCPUs (AMD EPYC, Intel Xeon).", "HSE06 single point, 4 runs (167 atoms): 435 to 449 s each on 16 vCPUs (AMD EPYC)."]}